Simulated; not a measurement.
{"formula": "SnGeS2", "space_group": "P2_1/m", "property": "orbital make-up of the electronic states", "method": {"name": "r²SCAN+rVV10, with Löwdin's projections of the states", "program": "our DFT code", "known_error": "In our tests on 61 crystals, our DFT code and VASP agreed within 0.05 eV on a centre and 1 point on a share nine times in ten, but another choice of orbitals often changes a share by 10 to 60% of itself, and typically moves a centre by 0.1 eV, or by 0.3 for an early metal's d and 0.7 for a metal's p."}, "notes": ["Our DFT code projects the states on free atoms' orbitals, made orthogonal by Löwdin's method, and our own script averages over energy, so counts and shares are approximate.", "A shell's centre is the mean energy of the middle 80% of its filled states, over all its element's atoms, and its marks are the means around their 10% and 90% points. Its count includes its share of the bonds, so a formally empty shell has one too.", "Energies are from the valence-band top, and states are counted down to −17 eV. A shell may have gaps between its marks, so its centre is a mean and needn't be a level. Weight in a distant band can pull a mark far out, and the centre too.", "The shares of the highest filled and the lowest empty state are means over any states that are degenerate with them. Those within 0.3 eV can differ, since a flatter band nearby can outweigh that state.", "The rest of the states lies in shells that aren't named, such as most elements' outer s, or in no orbital, as between the atoms.", "These states are calculated without spin–orbit coupling, which would split Sn 5p."], "caution": "The crystal's structure or ground state is in some doubt; see the notes after the results.", "structure": {"cell": {"a": 4.435, "b": 3.782, "c": 10.923, "beta": 90.21}, "sites": [["Sn", "2e", 0.1211, 0.25, 0.1258], ["Ge", "2e", 0.3606, 0.25, 0.6179], ["S", "2e", -0.0091, 0.25, 0.3589], ["S", "2e", 0.4813, 0.25, 0.8371]], "relaxed_in": "r²SCAN+rVV10", "starting_structure": "a calculated one from the Open Quantum Materials Database"}, "values": {"filled_shells": {"Sn 5s": {"electrons_per_atom": 1.7, "centre_eV": -5.84, "lower_mark_eV": -10.2, "upper_mark_eV": -0.9}, "Sn 5p": {"electrons_per_atom": 1.8, "centre_eV": null, "lower_mark_eV": null, "upper_mark_eV": -1.4}, "Ge 4s": {"electrons_per_atom": 1.8, "centre_eV": -6.87, "lower_mark_eV": -11.6, "upper_mark_eV": -1.2}, "Ge 4p": {"electrons_per_atom": 1.9, "centre_eV": null, "lower_mark_eV": null, "upper_mark_eV": -1.4}, "S 3p": {"electrons_per_atom": 4.5, "centre_eV": -3.46, "lower_mark_eV": -7.1, "upper_mark_eV": -1.2}}, "shares_within_0.3_eV_of_the_valence_band_top_percent": {"S 3p": 45, "Sn 5s": 34, "Sn 5p": 7, "Ge 4p": 6, "Ge 4s": 4, "the rest": 4}, "shares_within_0.3_eV_of_the_conduction_band_bottom_percent": {"Sn 5p": 47, "S 3p": 17, "Ge 4p": 13, "Sn 5s": 5, "Ge 4s": 2, "the rest": 17}, "shares_of_the_highest_filled_state_percent": {"Sn 5s": 41, "S 3p": 40, "Ge 4p": 11, "Sn 5p": 3, "Ge 4s": 1, "the rest": 4}, "shares_of_the_lowest_empty_state_percent": {"Sn 5p": 48, "S 3p": 14, "Ge 4p": 14, "Sn 5s": 3, "Ge 4s": 2, "the rest": 20}}, "ground_state": {"method": "r²SCAN+rVV10", "program": "our DFT code", "energy_above_hull_meV_per_atom": 30, "magnetic_order": "none"}, "notes_on_the_results": {"notes": ["Part of Sn 5p lies far down, among the s bands, which pull its lower mark down to −13.2 eV, and can pull its centre too, which comes out at −4.64 eV, so neither is given as a value.", "Part of Ge 4p lies far down, among the s bands, which pull its lower mark down to −13.0 eV, and can pull its centre too, which comes out at −4.52 eV, so neither is given as a value.", "The remaining notes are on the crystal's structure and ground state.", "Another structure of this formula, one from OQMD in space group Pmc2_1, lies 10 meV per atom below the crystal.", "At its size, the gap in r²SCAN+rVV10 is typically 20 to 40% too narrow, by our tests, and can be under half the real one."]}, "run_times": {"this_property": ["Our DFT code, r²SCAN+rVV10 single point with density of states (8 atoms, 126 k-points, 975-point k-mesh for the density of states): 10 s on 16 vCPUs (AMD EPYC)."]}}